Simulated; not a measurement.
{"formula": "W2MoSe2S4", "space_group": "P-6m2", "property": "a calculation that gave no result", "of": {"calculation": "the study of a defect in HSE06", "settings": {"put": "Re", "on": "W"}}, "method": {"name": "the study of a defect in HSE06, for the crystal as relaxed in r²SCAN+rVV10", "program": "VASP 6.6.1"}, "notes": ["The remaining notes are on the crystal's structure and ground state.", "The gap in r²SCAN+rVV10 is typically 20 to 30% too narrow, by our tests."], "structure": {"cell": {"a": 3.21, "c": 19.655}, "sites": [["W", "2g", 0, 0, 0.327], ["Mo", "1c", "1/3", "2/3", 0], ["Se", "2g", 0, 0, 0.086], ["S", "2h", "1/3", "2/3", 0.2481], ["S", "2h", "1/3", "2/3", 0.4058]], "relaxed_in": "r²SCAN+rVV10", "starting_structure": "a calculated one from the Alexandria database"}, "ground_state": {"method": "r²SCAN+rVV10", "program": "our DFT code", "energy_above_hull_meV_per_atom": 20, "magnetic_order": "none"}, "notes_on_the_results": {"notes": ["Not enough of the hybrid's runs finished soundly to give an energy."]}, "run_times": {"this_calculation": ["Our DFT code, r²SCAN single point, 2 runs (9 atoms): 16 s (98 k-points) and 18 s (288 k-points) on 4 vCPUs (AMD EPYC).", "Our DFT code, r²SCAN single point with band energies, 3 runs (9 atoms, 98 k-points): from 13 s (bands at 28 k-points) to 22 s (bands at 67 k-points) on 4 vCPUs (AMD EPYC), summing to 48 s.", "Our DFT code, HSE06 single point with band energies (9 atoms, 162 k-points, bands at 1 k-point): 62 s on 16 vCPUs (Intel Xeon).", "Our DFT code, r²SCAN single point with band energies (9 atoms, 162 k-points, bands at 4 k-points): 8 s on 4 vCPUs (Intel Xeon).", "Our DFT code, r²SCAN DFPT Γ-point phonons, permittivity and Born charges with their ground state (9 atoms, 200 k-points, further k-points of its own for the field's response): 52 s on 16 vCPUs (Intel Xeon).", "pydefect, finite-size charge corrections, 23 runs: 2 to 8 s each on 4 vCPUs, summing to 80 s."]}}